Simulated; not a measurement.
{"formula": "ZnZr2F11", "space_group": "C2/c", "property": "a calculation that gave no result", "of": {"calculation": "magnetocrystalline anisotropy", "settings": {"functional": "r2SCAN", "self-consistent": false}}, "method": {"name": "magnetocrystalline anisotropy, for the crystal as relaxed in r²SCAN", "program": "dft"}, "notes": ["The remaining notes are on the crystal's structure and ground state.", "Where the moments lie on non-metals, the gap in r²SCAN can be far narrower than a hybrid functional's.", "r²SCAN can choose the wrong magnetic order, or give one to a crystal that really has none."], "caution": "The crystal's structure or ground state is in some doubt; see the notes after the results.", "structure": {"cell": {"a": 12.996, "b": 8.097, "c": 9.438, "beta": 130.07}, "sites": [["Zn", "4e", 0, 0.1254, 0.25], ["Zr", "8f", 0.2421, 0.3551, 0.2123], ["F", "4c", 0.25, 0.25, 0], ["F", "8f", 0.0812, 0.0596, 0.7024], ["F", "8f", 0.0801, 0.2868, 0.1834], ["F", "8f", 0.1041, 0.4208, 0.9441], ["F", "8f", 0.1694, 0.1215, 0.5165], ["F", "8f", 0.2063, 0.3907, 0.7223]], "relaxed_in": "r²SCAN", "starting_structure": "a calculated one from the Alexandria database"}, "ground_state": {"method": "r²SCAN", "program": "dft", "energy_above_hull_meV_per_atom": 80, "magnetic_order": "ferromagnetic", "kind_of_order_is_decided_in_this_method": false}, "notes_on_the_results": {"notes": ["The anisotropy is not settled, since the spins' response to spin–orbit coupling comes out unstable. An unstable response may be the method's fault, or the calculated collinear order may be no minimum.", "The remaining notes are on the crystal's structure and ground state.", "The magnetic order is undecided, since the lowest states are too close to rank with confidence."]}, "run_times": {"this_calculation": ["r²SCAN single point with force-theorem magnetic anisotropy, stopped by an error, 3 runs (28 atoms, 45 k-points, spin-polarised): 90 s to 2.3 min each on 16 vCPUs (Intel Xeon), summing to 5.7 min."]}}